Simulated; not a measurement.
{"formula": "Nb3W(PO4)6", "space_group": "R3", "property": "relaxed structure and formation energy", "method": {"name": "r²SCAN+U (U = 3 eV on W)", "program": "dft", "known_error": "On oxides and halides with a U in our tests, it missed measured formation enthalpies by 0.03 eV per atom and volumes by 1% on average. Its competing phases and elements may have used one too. Put on one zero, their energies agreed within 0.13 meV per atom in nine of ten, but about one magnetic run in fifty ended in another state."}, "notes": ["DFT took every step of the relaxation. No distortion of lower symmetry was looked for, except any that an order of spins or orbitals brings, so the crystal may be unstable against one.", "The values with spin–orbit coupling rest on a further run, with no atom moved and the spins started along c. All the others leave it out.", "The hull is built from a list of measured and predicted phases of these elements, in the same method. Most of those were relaxed by a learned potential and then loosely by DFT, which in a few left the potential's cell as it was.", "The energies of the metals with a U, and of O₂, F₂ and Cl₂, each have a shift that is fitted to measured formation enthalpies.", "A label such as Nb1 counts that element's sites, in the structure's order.", "The formation energy is relative to bcc Nb, W's fitted energy, black P (measured enthalpies usually start from red P or else from white P, which lies higher) and O₂'s fitted energy.", "Our list of phases has no other structure of this formula, so none was compared.", "The relaxed crystal is itself among the listed phases, one from the Materials Project.", "The formation energy isn't corrected for spin–orbit coupling.", "The gap in r²SCAN+U may be too narrow, but a U on Mo or W can also open a gap in a crystal that is really a metal.", "The magnetic orders were compared without spin–orbit coupling, which is strong on W, and can change which is lowest.", "r²SCAN+U can choose the wrong magnetic order, or give one to a crystal that really has none."], "caution": "Some of these results are doubtful; see the notes after them.", "values": {"formation_energy_eV_per_atom": -2.627, "energy_above_hull_meV_per_atom": 0, "band_gap_eV": 0.93, "gap_is_direct": true, "least_direct_gap_eV": 0.93, "density_g_per_cm3": 3.52, "volume_Å3_per_atom": 14.34, "magnetic_order": "ferromagnetic", "kind_of_order_is_decided_in_this_method": false, "net_moment_μB_per_formula_unit": 3.0, "band_gap_with_spin_orbit_eV": 0.78, "dimensions_of_bonding": 3, "is_polar": true, "nearest_neighbours_Å": {"P–O": 1.49, "Nb–O": 1.94, "W–O": 2.09}, "neighbours": {"Nb1, Nb2 and Nb3": "6 O at 1.94 to 2.00 Å [NbO₆ octahedron]", "W": "6 O (3 at 2.09 and 3 at 2.10 Å) [WO₆ octahedron]", "P1 and P2": "4 O at 1.49 to 1.55 Å", "O1, O2, O3, O6, O7 and O8": "1 P at 1.54 to 1.55 Å and 1 Nb at 1.94 to 2.00 Å (P–O–Nb 151 to 161°)", "O4 and O5": "1 P at 1.49 Å and 1 W at 2.09 to 2.10 Å (P–O–W 145 to 146°)"}, "lowest_mixture_of_other_formulas": [{"formula": "Nb2(PO4)3", "space_group": "R-3c", "share_of_atoms": 0.5, "formation_energy_eV_per_atom": -2.699, "structure_is_from": "the Materials Project"}, {"formula": "WP2O7", "space_group": "P2_1", "share_of_atoms": 0.294, "formation_energy_eV_per_atom": -2.334, "structure_is_from": "the Materials Project"}, {"formula": "NbO(PO4)", "space_group": "P2_1/c", "share_of_atoms": 0.206, "formation_energy_eV_per_atom": -2.8, "structure_is_from": "the Materials Project"}], "energy_above_that_mixture_meV_per_atom": -15}, "structure": {"cell": {"a": 8.7, "c": 22.316}, "sites": [["Nb", "3a", 0, 0, 0], ["Nb", "3a", 0, 0, 0.2163], ["Nb", "3a", 0, 0, 0.4987], ["W", "3a", 0, 0, 0.7154], ["P", "9b", 0.0042, 0.7209, 0.1075], ["P", "9b", 0.0515, 0.3829, 0.2754], ["O", "9b", -0.0011, 0.1879, 0.2634], ["O", "9b", 0.0205, 0.1943, 0.5519], ["O", "9b", 0.0485, 0.8456, 0.053], ["O", "9b", 0.056, 0.836, 0.7689], ["O", "9b", 0.1706, 0.446, 0.3289], ["O", "9b", 0.1504, 0.6621, 0.8307], ["O", "9b", 0.175, 0.4578, 0.6187], ["O", "9b", 0.1615, 0.6866, 0.1153]], "relaxed_in": "r²SCAN+U (U = 3 eV on W)", "before_relaxation": {"source": "a calculated one from the Materials Project", "space_group": "R3", "cell": {"a": 8.867, "c": 22.467}, "sites": [["Nb", "3a", 0, 0, 0], ["Nb", "3a", 0, 0, 0.218], ["Nb", "3a", 0, 0, 0.4998], ["W", "3a", 0, 0, 0.718], ["P", "9b", 0.0003, 0.7181, 0.1099], ["P", "9b", 0.0495, 0.3825, 0.2761], ["O", "9b", 0.0218, 0.197, 0.2652], ["O", "9b", 0.0259, 0.1973, 0.5535], ["O", "9b", 0.0297, 0.8336, 0.0541], ["O", "9b", 0.0313, 0.8243, 0.7733], ["O", "9b", 0.1542, 0.4528, 0.3322], ["O", "9b", 0.1618, 0.6819, 0.8318], ["O", "9b", 0.163, 0.4692, 0.6167], ["O", "9b", 0.1681, 0.7035, 0.1184]]}}, "notes_on_the_results": {"notes": ["Through its 6 O, each Nb shares corners with 6 P. Through its 6 O, W shares corners with 6 P. Through its 4 O, each P shares corners with 3 Nb and 1 W.", "Started from a learned potential's guess instead, DFT ends with 4 of the 34 atoms over 0.15 Å from the places that are given, by up to 0.19 Å for O, and with other spins. That is 258 meV higher for all 34 atoms together, though on another k-mesh.", "The magnetic order is undecided, since the lowest states are too close to rank with confidence. The spins lie 8.7 Å or more apart and hardly couple, so they would be paramagnetic at all but the lowest temperatures.", "Occupations of the d shells' natural orbitals, out of 1 for each spin, with U = 3 eV on W: W, majority 0.97, 0.96 × 2, 0.24 × 2 and minority 0.22 × 2, 0.08 × 3.", "The band gap is direct, at a point near k = (0, 0, 1.33). Both edges of the gap belong to the majority spin. Here k is in the reciprocal axes of the conventional cell."]}, "run_times": {"relaxation_and_ground_state": ["The learned potential PET-MAD, first guess at the structure, which DFT may not use (34 atoms): 15 s on 4 vCPUs (AMD EPYC).", "r²SCAN+U single point (34 atoms, 25 k-points, spin-polarised): 78 s on 4 vCPUs (Intel Xeon Platinum 8488C).", "r²SCAN+U single point (34 atoms, 50 k-points, light settings): 14 s on 16 vCPUs (AMD EPYC).", "r²SCAN+U search for the lowest filling of the orbitals, 3 runs (34 atoms, spin-polarised, light settings): from 48 s to 11 min (both of those: 8 k-points) on 4 vCPUs, summing to 23 min.", "r²SCAN+U single point, 9 runs (34 atoms): from 43 s to 4.3 min (both of those: 25 k-points, spin-polarised) on 4 vCPUs, summing to 19 min.", "r²SCAN+U single point, 31 runs: from 17 s (34 atoms, 50 k-points, spin-polarised, light settings) to 4.2 min (136 atoms, 15 k-points, spin-polarised, light settings) on 16 vCPUs, summing to 39 min.", "r²SCAN+U single point, 2 runs (spin-polarised): 4 s (34 atoms, 128 k-points) and 14 s (68 atoms, 96 k-points) on one H100 GPU.", "r²SCAN+U single point (136 atoms, 48 k-points, spin-polarised): 9.8 min on 32 vCPUs (AMD EPYC).", "r²SCAN+U relaxation, 6 runs (spin-polarised): from 42 s (34 atoms, 25 k-points, 7 steps) to 13 min (136 atoms, 12 k-points, 8 steps) on 16 vCPUs, summing to 38 min.", "r²SCAN+U relaxation, 3 runs (34 atoms): from 6 s (50 k-points, 9 steps) to 23 s (48 k-points, spin-polarised, 21 steps) on one H100 GPU, summing to 41 s.", "r²SCAN+U relaxation, 2 runs (34 atoms): 71 s (50 k-points, spin-polarised, 3 steps) and 87 s (98 k-points, 2 steps) on 4 vCPUs (Intel Xeon 6975P-C).", "r²SCAN+U relaxation (68 atoms, 96 k-points, spin-polarised, 2 steps): 4.9 min on 32 vCPUs (AMD EPYC).", "r²SCAN+U single point with band energies, 2 runs (34 atoms, 98 k-points, spin-polarised): 4 s (bands at 17 k-points) and 5 s (bands at 41 k-points) on one H100 GPU.", "r²SCAN+U single point with band energies (34 atoms, 3×3×3 k-mesh, bands at 15 k-points, spin-polarised): 68 s on 4 vCPUs (AMD EPYC).", "r²SCAN+U+SOC single point with band energies (34 atoms, 3×3×3 k-mesh, bands at 15 k-points): 4.3 min on 16 vCPUs (AMD EPYC).", "r²SCAN+U+SOC single point with band energies (34 atoms, 3×3×3 k-mesh, with a search for the band edges over many further k-points): 2.8 min on one H100 GPU.", "Together these used 33 vCPU-hours and 4.0 min of an H100."]}}